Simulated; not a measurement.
{"formula": "Al2O3", "space_group": "R-3c", "property": "point defect", "of": {"defect": "H on O's site"}, "method": {"name": "r²SCAN supercell at one k-point, searched from several starting structures in PBEsol, corrected for its size, and set against HSE06's band edges, with the energies of the states that are stable or nearly so from a larger supercell of 190 atoms", "program": "VASP 6.6.1, with our DFT code for the band edges and the permittivity, and pydefect 0.10.1 for the correction", "known_error": "This sort of defect wasn't checked systematically, but donors' levels deeper than 0.1 eV were 0.4 eV from measured ones on average, and anion vacancies' 0.6 eV; formation energies were 0.5 eV off for Schottky and Frenkel pairs, nearly all in halides, and a like calculation of neutral oxygen vacancies was 0.8 eV off; those tests had no larger supercell."}, "notes": ["Charges from +1 to −3 were calculated, in a supercell of 80 atoms whose images lie 9.5 Å apart. There, at one mean-value k-point, away from Γ, VASP relaxed 22 defect structures with PBEsol, and then, with r²SCAN, the best at each charge that the defect held. A relaxation stops, often at its first step in the second functional, once it is predicted to gain under 4 meV more in the first or 8 meV in the second, and that gain is counted. One that runs out of steps may have up to 50 meV left. The size correction (after Kumagai and Oba) uses a static permittivity of 9.3 to 11.3 by axis.", "A charge more negative than −1 would be unusual for this defect, and isn't counted. Its last electrons may be trapped on the host's atoms beside it. Whether a charge more negative than −1 is stable isn't known, since that turns on an energy that this method can't give.", "The remaining notes are on the crystal's structure and ground state.", "The gap in r²SCAN is typically 20 to 30% too narrow, by our tests."], "caution": "Some of these results are doubtful; see the notes after them.", "values": {"host_band_gap_eV": 8.09, "stable_charges": [1, 0, -1], "further_charges_may_be_stable": true, "transition_levels": [{"charges": "+1/0", "above_valence_band_eV": 7.04, "below_conduction_band_eV": 1.05}, {"charges": "0/-1", "above_valence_band_eV": 7.16, "below_conduction_band_eV": 0.93}], "formation_energy_with_fermi_level_at_valence_band_top_eV": {"+1": -3.24, "0": 3.8, "-1": 10.97}, "formation_energy_with_fermi_level_in_mid_gap_eV": 0.8, "growth_for_these_energies": {"favours_the_defect": "most", "chemical_potentials_from_elements_at_0_K_eV": {"H": -0.71, "O": -5.51}, "in_equilibrium_with": ["elemental Al", "H₂ gas at 1000 K and 1 bar"]}, "unpaired_electrons": {"+1": 0, "0": 1, "-1": 0}, "capture_of_a_carrier": {"charge_before": 0, "captures": "hole", "zero_phonon_line_eV": 7.04, "relaxation_energy_eV": 1.96, "mean_phonon_energy_meV": 113, "huang_rhys_factor": 17.4, "classical_barrier_to_nonradiative_capture_eV": 3.3, "emission_peak_if_radiative_eV": 5.08, "emission_width_at_300_K_eV": 1.12}}, "structure": {"cell": {"a": 4.759, "c": 12.995}, "sites": [["Al", "12c", 0, 0, 0.1481], ["O", "18e", 0.3064, 0, 0.25]], "relaxed_in": "r²SCAN", "starting_structure": "a measured one from the Crystallography Open Database"}, "ground_state": {"method": "r²SCAN", "program": "our DFT code", "energy_above_hull_meV_per_atom": 0, "magnetic_order": "none"}, "notes_on_the_results": {"notes": ["Aligned by the mean electrostatic potential, HSE06's valence-band top lies 0.89 eV below r²SCAN's, and its conduction-band bottom 0.05 eV above r²SCAN's, whose gap is 7.16 eV with the supercell's settings. Unless it is said below, a deep level stays put while those edges move, so its depth changes by that edge's shift.", "With r²SCAN, VASP also relaxed the states that are stable or nearly so in a larger supercell, of 190 atoms whose images lie 12.7 Å apart, and corrected them likewise. That changed their energies by −0.02 eV at +1, −0.05 eV at 0, −0.01 eV at −1, −0.04 eV at −2 and −0.09 eV at −3. The results include those changes, while the structures, the relaxation that follows a capture and any other state's energy are the first cell's. Counting from the valence-band top, the first cell alone gave (+1/0) at 7.08 eV; (0/−1) at 7.12 eV; (−1/−2) at 7.91 eV. Not all of that is settled.", "At a charge of +1, it has 4 Al at 1.90 to 2.16 Å, where O had 4 Al at 1.86 to 1.97 Å. At a charge of 0, with one unpaired electron and 54% of the atoms' spin on two Al and one O, it has 2 Al at 1.63 to 1.84 Å, where O had 4 Al at 1.86 to 1.97 Å (of which 2 Al are now 2.23 to 2.26 Å away), and lies 0.4 Å off the site. At a charge of −1, it has 2 Al at 1.61 to 1.79 Å, where O had 4 Al at 1.86 to 1.97 Å (of which 3 Al are now 2.49 to 3.44 Å away), and lies 1.7 Å off the site. At a charge of −2, with one unpaired electron and 73% of the atoms' spin on three Al and two O, it has 2 Al at 1.61 to 1.69 Å, where O had 4 Al at 1.86 to 1.97 Å (of which 2 Al are now 2.45 to 2.95 Å away), and lies 1.2 Å off the site, and one Al atom has moved 0.8 Å towards the defect's site.", "At a charge of 0 the defect can capture a hole from the valence-band top, which frees 7.04 eV. The atoms then move, by 1.7 amu^½ Å in mass-weighted distance, and give 1.96 eV to phonons, so the emission peaks at 5.08 eV. Of that relaxation, 0.48 eV is the correction for the cell's size, mostly for the ions' polarisation beyond it. The motion and its forces are only those within the cell. By the forces that set off that motion, the phonons' mean energy is 113 meV, and so the Huang–Rhys factor is 17. That makes the band 1.11 eV wide at half its height in the cold, and 1.12 eV at 300 K. The two states' parabolas cross 3.3 eV up, which is the classical barrier to capture without light. Any error in HSE06's gap passes into these energies. Stiff modes rule the phonons' mean energy, so the Huang–Rhys factor is a lower bound. The hole is taken from its band's edge, though by this method it first traps itself in this crystal, by 0.81 eV, which would lower the zero-phonon line by as much. In our tests in GaN, this method's emission peaks were 0.15 to 0.9 eV too low.", "These numbers aren't settled, and are only for information. With the Fermi level at the valence-band top, the formation energy came out at 18.85 eV at a charge of −2 and 27.05 eV at −3. Counted from the valence-band top, the runs put the level (−1/−2) at 7.88 eV.", "H₂ and O₂ are taken as no richer than at 1000 K and 1 bar, and all else is at 0 K. Steam and hydrogen's other gaseous compounds are counted only as solids at 0 K, so in a crystal that hydrogen reduces easily the true formation energy is higher. With the Fermi level less than 3.24 eV above the valence-band top its energy is below zero, so it would form until it had pushed the Fermi level back.", "The charge 0 is stable by only 0.06 eV, which is within this method's error, so it may not be stable at all. Only the nearest neighbours are listed, so longer bonds may be left out. HSE06 often makes so wide a gap too narrow, by a few tenths of an eV or, in the widest, by over 2 eV, so levels may lie further from one edge or both than is given, and one just inside the true gap may be missed. The edges' error also passes into the formation energies of charged states, and of those with a shallow or localised carrier.", "The functionals r²SCAN and HSE06 agree that this defect can turn positive (a donor level) or negative (an acceptor level), but not on its charges: in r²SCAN it is stable at a charge of +1, 0 and −1; in HSE06 at +1 and −1. A level counts here however deep it is, and needn't dope the crystal. Further charges may be stable in each. No level has a value in two of them. These results aren't independent: the hybrid starts from r²SCAN's structures and spins and tries no other charge, and r²SCAN takes HSE06's band edges. The defect wasn't calculated in DD-RSH-CAM."]}, "run_times": {"this_property": ["Our DFT code, r²SCAN single point (10 atoms, 100 k-points): 6 s on 4 vCPUs (Intel Xeon).", "Our DFT code, HSE06 single point with band energies (10 atoms, 4×4×4 k-mesh, bands at 1 k-point): 9 s on 16 vCPUs (AMD EPYC).", "Our DFT code, r²SCAN single point with band energies (10 atoms, 6×6×6 k-mesh, bands at 4 k-points): 5 s on 4 vCPUs (Intel Xeon).", "Our DFT code, r²SCAN DFPT Γ-point phonons, permittivity and Born charges with their ground state (10 atoms, 100 k-points, further k-points of its own for the field's response): 9 s on 16 vCPUs (AMD EPYC).", "pydefect, finite-size charge corrections, 29 runs: 2 to 4 s each on 4 vCPUs (AMD EPYC), summing to 79 s.", "Its runs, timed or not, include those on the perfect crystal, and any on an element, but not those behind its hull of competing phases."]}}